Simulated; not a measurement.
{"formula": "SrAg2SnSe2S2", "space_group": "C2", "property": "Seebeck coefficient against doping and temperature", "of": {"carriers": "holes"}, "method": {"name": "Boltzmann equation at a constant relaxation time, on HSE06's bands with spin–orbit coupling, as our own script fitted them to its levels and r²SCAN's", "program": "The DFT code and BoltzTraP2 26.3.1", "known_error": "In our tests on 16 doped crystals with gaps under 1 eV in r²SCAN, it missed 66 measured coefficients by 20 μV/K in the median, and nine in ten by under 70."}, "notes": ["BoltzTraP2 interpolated the bands from 218 k-points that symmetry leaves distinct, and misses further points near the edges by about 1 meV.", "Each mass is that of one parabolic band with as many holes and the same conductivity or Seebeck coefficient. Those are of the holes alone, and count the undoped crystal's own among them.", "The values without an axis are for grains of all orientations side by side. In so low a symmetry the axes are the conductivity's principal ones, which are found anew at each doping and temperature.", "While one sign of carrier conducts, the coefficient depends on how the relaxation time changes with energy, and not on its length. The second set of values has scattering in proportion to the density of states, which in doped crystals missed measurements by more, nearly always falling short, and sometimes had the wrong sign.", "The highest power factor is sought among the dopings of 10¹⁷ to 10²¹ per cm³ that give the coefficient the carriers' own sign, and leave the Fermi level within 0.5 eV of the gap.", "Doping only moves the Fermi level in the static crystal's bands, which is crude at 10²¹ per cm³. Phonon drag and polarons are left out, and whether the crystal can be so doped or so heated isn't calculated.", "The remaining notes are on the crystal's structure and ground state.", "r²SCAN+rVV10 puts Cu's and Ag's filled d levels too high, so such a compound's gap is typically 0.6 to 1.1 eV too narrow, and can close."], "caution": "Some of these results are doubtful; see the notes after them.", "values": {"net_doping_per_cm3": [1e+18, 1e+19, 1e+20, 1e+21], "seebeck_coefficient_microvolt_per_K": {"300 K": [380, 192, 59, null], "600 K": [472, 277, 110, null], "900 K": [496, 330, 152, null]}, "seebeck_coefficient_with_scattering_by_density_of_states_microvolt_per_K": {"300 K": [329, 148, 34, null], "600 K": [419, 226, 70, null], "900 K": [423, 275, 102, null]}, "seebeck_coefficient_by_axis_microvolt_per_K": {"best conducting": {"300 K": [380, 192, 59, null], "600 K": [472, 277, 110, null], "900 K": [507, 330, 151, null]}, "second": {"300 K": [380, 192, 59, null], "600 K": [471, 277, 110, null], "900 K": [489, 330, 152, null]}, "third": {"300 K": [380, 192, 60, null], "600 K": [472, 278, 112, null], "900 K": [480, 332, 154, null]}}, "conductivity_over_relaxation_time_1e18_per_ohm_m_s": {"300 K": [0.075, 0.74, 6.7, null], "600 K": [0.071, 0.7, 6.6, null], "900 K": [0.07, 0.67, 6.3, null]}, "conductivity_over_relaxation_time_by_axis_1e18_per_ohm_m_s": {"best conducting": {"300 K": [0.1, 1.0, 9.2, null], "600 K": [0.097, 0.96, 8.9, null], "900 K": [0.095, 0.91, 8.6, null]}, "second": {"300 K": [0.092, 0.91, 8.3, null], "600 K": [0.087, 0.86, 8.0, null], "900 K": [0.086, 0.82, 7.7, null]}, "third": {"300 K": [0.031, 0.3, 2.8, null], "600 K": [0.029, 0.29, 2.7, null], "900 K": [0.029, 0.28, 2.6, null]}}, "undoped_seebeck_coefficient_microvolt_per_K": {"600 K": -109, "900 K": -59}, "undoped_seebeck_coefficient_with_scattering_by_density_of_states_microvolt_per_K": {"600 K": -322, "900 K": -207}, "undoped_seebeck_coefficient_by_axis_microvolt_per_K": {"best conducting": {"600 K": -195, "900 K": -128}, "second": {"600 K": 103, "900 K": 113}, "third": {"600 K": -308, "900 K": -214}}, "undoped_conductivity_over_relaxation_time_1e18_per_ohm_m_s": {"600 K": 0.00078, "900 K": 0.021}, "undoped_conductivity_over_relaxation_time_by_axis_1e18_per_ohm_m_s": {"best conducting": {"600 K": 0.0011, "900 K": 0.029}, "second": {"600 K": 0.00084, "900 K": 0.022}, "third": {"600 K": 0.00043, "900 K": 0.011}}, "undoped_carriers_of_each_sign_per_cm3": {"600 K": 4700000000000000.0, "900 K": 1.3e+17}, "fermi_level_below_the_valence_band_top_eV": {"300 K": [-0.05, 0.02, 0.18, null], "600 K": [-0.15, -0.03, 0.16, null], "900 K": [-0.28, -0.1, 0.14, null]}, "conductivity_mass_in_electron_masses": {"300 K": [0.38, 0.38, 0.42, null], "600 K": [0.4, 0.4, 0.43, null], "900 K": [0.42, 0.42, 0.45, null]}, "seebeck_mass_in_electron_masses": {"300 K": [0.41, 0.42, 0.43, null], "600 K": [0.42, 0.42, 0.44, null], "900 K": [0.43, 0.43, 0.44, null]}, "highest_power_factor_over_relaxation_time_1e10_W_per_m_K2_s": {"300 K": 3.0, "600 K": 8.1, "900 K": 15}, "doping_at_that_power_factor_per_cm3": {"300 K": 2e+19, "600 K": 7e+19, "900 K": 1e+20}, "seebeck_coefficient_at_that_power_factor_microvolt_per_K": {"300 K": 130, "600 K": 136, "900 K": 136}, "gap_of_these_bands_eV": 0.83}, "structure": {"cell": {"a": 10.641, "b": 7.027, "c": 7.218, "beta": 132.26}, "sites": [["Ag", "4c", 0.1878, 0, 0.6705], ["Sr", "2a", 0, -0.0101, 0], ["Sn", "2b", 0, 0.5036, 0.5], ["Se", "4c", 0.1782, 0.2902, 0.8809], ["S", "4c", 0.1791, 0.6978, 0.485]], "relaxed_in": "r²SCAN+rVV10", "starting_structure": "a calculated one from the Open Quantum Materials Database"}, "ground_state": {"method": "r²SCAN+rVV10", "program": "dft", "energy_above_hull_meV_per_atom": 25, "magnetic_order": "none"}, "notes_on_the_results": {"notes": ["The bands are r²SCAN's, corrected by a fit to HSE06's own levels at 40 k-points. Near the edges the fit misses a point that is left out of it by about 2 meV, on average.", "The bands have a gap of 0.83 eV, against a gap of 0.37 eV in r²SCAN with spin–orbit coupling.", "Within 0.3 eV of their top, the valence bands have maxima at the zone-boundary point k = (1, 0, 0) (one valley). Here k is in the reciprocal axes of the conventional cell. Valleys with a barrier of under 15 meV between them count as one.", "The undoped crystal's own electrons and holes change the coefficient by 10 μV/K or more up to 10¹⁸ per cm³ at 900 K, and the second set's often at heavier doping and lower temperature too. Those values hang on the gap, and on giving electrons and holes the same relaxation time.", "The undoped values hang on the gap, and the coefficient above all on the assumption that electrons and holes have the same relaxation time. At 600 K they hold only for a perfect crystal, since a real one's defects can outnumber so few carriers. At 300 K the gap is too wide for the sums to give them.", "A null Seebeck coefficient at one doping is where the Fermi level would lie over 0.5 eV beyond the gap, which wasn't calculated."]}, "run_times": {"this_property": ["r²SCAN single point, 2 runs (8 atoms): 14 s (60 k-points) and 22 s (192 k-points) on 4 vCPUs (AMD EPYC).", "r²SCAN single point with band energies (8 atoms, 108 k-points, bands at 164 k-points): 20 s on 16 vCPUs (AMD EPYC).", "r²SCAN single point with band energies (8 atoms, 108 k-points, bands at 10 k-points): 20 s on 4 vCPUs (AMD EPYC).", "r²SCAN+SOC single point with band energies, 5 runs (8 atoms, 100 k-points): from 9 s (bands at 5 k-points) to 41 s (bands at 97 k-points) on 16 vCPUs, summing to 2.1 min.", "Gaussian-process model of a hybrid's correction to the bands, 3 runs: 1 s each on 4 vCPUs (Intel Xeon), summing to 3 s.", "HSE06+SOC single point with band energies, 2 runs (8 atoms, 3×3×3 k-mesh, light settings): 2.7 min (bands at 12 k-points) and 3.4 min (bands at 18 k-points) on 16 vCPUs (Intel Xeon).", "BoltzTraP2, band interpolation and Boltzmann transport (8 atoms, 4 bands, 218 irreducible k-points): 11 s on 4 vCPUs (Intel Xeon).", "BoltzTraP2, band interpolation and search for valleys (8 atoms, 4 bands, 218 irreducible k-points): 10 s on 4 vCPUs (Intel Xeon).", "Together these used 2.4 vCPU-hours."]}}